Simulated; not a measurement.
{"formula": "Sr3ScRhO6", "space_group": "R-3c", "property": "elastic stiffness", "method": {"name": "r²SCAN, from the stresses under strains of about 1% with the atoms relaxed, at 0 K", "program": "dft", "known_error": "In our tests of r²SCAN on semiconductors and insulators without moments, the bulk modulus was typically 6% from the measured one (167 crystals), and the shear modulus 4%, mostly too high (57)."}, "notes": ["The constants are the independent ones, in Voigt's notation, with x along a and y in the plane of a and b.", "The first three moduli are a polycrystal's, as Hill's means of Reuss's and Voigt's bounds, and they give the sound speeds and the Debye temperature. The hydrostatic bulk modulus is a single crystal's, in the limit of zero pressure. The minimum conductivity is Cahill's estimate of what vibrations alone would carry in the same solid fully disordered, at high temperature, and isn't the crystal's.", "An elastically stable crystal can still have unstable vibrations.", "The remaining notes are on the crystal's structure and ground state.", "In our tests on compounds of Rh, Ir, Pd, Pt or Au with oxygen or a halogen, the gap in r²SCAN was typically 30 to 50% narrower than HSE06's, which may itself be too wide."], "values": {"bulk_modulus_GPa": 124, "shear_modulus_GPa": 69.9, "young_modulus_GPa": 177, "poisson_ratio": 0.26, "elastically_stable": true, "elastic_constants_GPa": {"C11": 209, "C12": 80.8, "C13": 66.7, "C33": 277, "C44": 66.4, "C14": 10.6}, "density_g_per_cm3": 5.64, "hydrostatic_bulk_modulus_GPa": 124, "bulk_modulus_bounds_GPa": [124, 125], "shear_modulus_bounds_GPa": [68.2, 71.5], "universal_anisotropy_index": 0.25, "bulk_over_shear_modulus": 1.78, "young_moduli_along_x_y_z_GPa": [169, 169, 246], "linear_compressibilities_along_x_y_z_per_TPa": [2.94, 2.94, 2.2], "longitudinal_sound_speed_km_per_s": 6.21, "transverse_sound_speed_km_per_s": 3.52, "mean_sound_speed_km_per_s": 3.91, "debye_temperature_K": 489, "minimum_lattice_thermal_conductivity_W_per_m_K": 1.3}, "structure": {"cell": {"a": 9.681, "c": 11.036}, "sites": [["Sr", "18e", 0.3695, 0, 0.25], ["Sc", "6a", 0, 0, 0.25], ["Rh", "6b", 0, 0, 0], ["O", "36f", 0.0206, 0.1733, 0.381]], "relaxed_in": "r²SCAN", "starting_structure": "a calculated one from the Materials Project"}, "ground_state": {"method": "r²SCAN", "program": "dft", "energy_above_hull_meV_per_atom": 0, "magnetic_order": "none"}, "run_times": {"this_property": ["r²SCAN relaxation in a fixed cell for the elastic constants, 5 runs (22 atoms, 80 k-points): from 8 s (2 steps) to 24 s (4 steps) on 16 vCPUs (AMD EPYC), summing to 76 s."]}}